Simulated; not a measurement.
{"formula": "Ba3Al2", "space_group": "Cmmm", "property": "a calculation that gave no result", "of": {"calculation": "magnetocrystalline anisotropy", "settings": {"functional": "r2SCAN", "self-consistent": false}}, "method": {"name": "magnetocrystalline anisotropy, for the crystal as relaxed in r²SCAN", "program": "dft"}, "caution": "The crystal's structure or ground state is in some doubt; see the notes after the results.", "structure": {"cell": {"a": 4.683, "b": 17.449, "c": 5.335}, "sites": [["Ba", "2a", 0, 0, 0], ["Ba", "4j", 0, 0.3503, 0.5], ["Al", "4i", 0, 0.2136, 0]], "relaxed_in": "r²SCAN", "starting_structure": "a calculated one from the Alexandria database"}, "ground_state": {"method": "r²SCAN", "program": "dft", "energy_above_hull_meV_per_atom": 60, "magnetic_order": "ferromagnetic", "kind_of_order_is_decided_in_this_method": false}, "notes_on_the_results": {"notes": ["The anisotropy is not settled, since the spins' response to spin–orbit coupling could not be solved.", "The remaining notes are on the crystal's structure and ground state.", "The magnetic order is undecided, since no order with opposed spins was tried. DFT often gives a metal weak moments that the real one lacks, so this one's may not be real."]}, "run_times": {"this_calculation": ["r²SCAN single point with force-theorem magnetic anisotropy, stopped by an error, 2 runs (5 atoms, 288 k-points, spin-polarised): 45 s to 2.3 min each on 16 vCPUs (AMD EPYC)."]}}